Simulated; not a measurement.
{"formula": "BiAl2Te4", "space_group": "P4/nnc", "property": "orbital make-up of the electronic states", "method": {"name": "r²SCAN+rVV10, with Löwdin's projections of the states", "program": "our DFT code", "known_error": "In our tests on 61 crystals, our DFT code and VASP agreed within 0.05 eV on a centre and 1 point on a share nine times in ten, but another choice of orbitals often changes a share by 10 to 60% of itself, and typically moves a centre by 0.1 eV, or by 0.3 for an early metal's d and 0.7 for a metal's p."}, "notes": ["Our DFT code projects the states on free atoms' orbitals, made orthogonal by Löwdin's method, and our own script averages over energy, so counts and shares are approximate.", "A shell's centre is the mean energy of the middle 80% of its filled states, over all its element's atoms, and its marks are the means around their 10% and 90% points. Its count includes its share of the bonds, so a formally empty shell has one too.", "Energies are from the valence-band top, and states are counted down to −17 eV. A shell may have gaps between its marks, so its centre is a mean and needn't be a level. Weight in a distant band can pull a mark far out, and the centre too.", "The shares of the highest filled and the lowest empty state are means over any states that are degenerate with them. Those within 0.3 eV can differ, since a flatter band nearby can outweigh that state.", "The rest of the states lies in shells that aren't named, such as most elements' outer s, or in no orbital, as between the atoms.", "These states are calculated without spin–orbit coupling, which would split Bi 6p and Te 5p.", "The remaining notes are on the crystal's structure and ground state.", "Without spin–orbit coupling, the gap in r²SCAN+rVV10 of a compound of Pb, Bi or Po can be far wider than the real one, as it is in PbTe and Bi₂Te₃.", "With spin–orbit coupling a gap in r²SCAN+rVV10 is usually too narrow, so it needn't be nearer the real one than the gap without."], "caution": "The crystal's structure or ground state is in some doubt; see the notes after the results.", "values": {"filled_shells": {"Bi 6s": {"electrons_per_atom": 2.0, "centre_eV": -10.43, "lower_mark_eV": -12.3, "upper_mark_eV": -5.4}, "Bi 6p": {"electrons_per_atom": 2.7, "centre_eV": -2.55, "lower_mark_eV": null, "upper_mark_eV": -1.0}, "Al 3p": {"electrons_per_atom": 1.8, "centre_eV": null, "lower_mark_eV": null, "upper_mark_eV": -1.3}, "Te 5s": {"electrons_per_atom": 1.7, "centre_eV": -10.58, "lower_mark_eV": -11.7, "upper_mark_eV": -5.9}, "Te 5p": {"electrons_per_atom": 4.4, "centre_eV": -2.14, "lower_mark_eV": -4.7, "upper_mark_eV": -0.6}}, "shares_within_0.3_eV_of_the_valence_band_top_percent": {"Te 5p": 89, "Bi 6s": 4, "Bi 6p": 3, "Al 3p": 2, "Te 5s": 1, "the rest": 2}, "shares_within_0.3_eV_of_the_conduction_band_bottom_percent": {"Bi 6p": 57, "Te 5p": 18, "Al 3p": 10, "Te 5s": 3, "Bi 6s": 1, "the rest": 10}, "shares_of_the_highest_filled_state_percent": {"Te 5p": 93, "Bi 6s": 3, "Bi 6p": 1, "Al 3p": 1, "the rest": 2}, "shares_of_the_lowest_empty_state_percent": {"Bi 6p": 61, "Te 5p": 14, "Al 3p": 7, "Te 5s": 4, "Bi 6s": 1, "the rest": 12}}, "structure": {"origin_choice": 2, "cell": {"a": 8.326, "c": 13.479}, "sites": [["Bi", "4e", 0.25, 0.25, 0.1327], ["Al", "4c", 0.25, 0.75, 0.75], ["Al", "4d", 0.25, 0.75, 0], ["Te", "16k", 0.0706, 0.5853, 0.1254]], "relaxed_in": "r²SCAN+rVV10", "starting_structure": "a guess, made by putting other elements into another crystal's structure, and relaxing or resizing it with learned potentials"}, "ground_state": {"method": "r²SCAN+rVV10", "program": "our DFT code", "energy_above_hull_meV_per_atom": 0, "magnetic_order": "none"}, "notes_on_the_results": {"notes": ["Part of Al 3p lies far down, among the s bands, which pull its lower mark down to −11.1 eV, and can pull its centre too, which comes out at −4.84 eV, so neither is given as a value.", "Part of Bi 6p lies far down, among the s bands, which pull its lower mark down to −6.9 eV, so that isn't given as a value.", "The remaining notes are on the crystal's structure and ground state.", "The ground state's band edges weren't searched for again with spin–orbit coupling, so its gap with that may be too wide."]}, "run_times": {"this_property": ["Our DFT code, r²SCAN+rVV10 single point with density of states (28 atoms, 3×3×3 k-mesh, 245-point k-mesh for the density of states): 63 s on 16 vCPUs (AMD EPYC)."]}}